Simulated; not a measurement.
{"material": "amorphous SiO₂/largely crystalline HfO₂ with an oxide layer of 50% Al and 50% Na", "family": "dipole layers between amorphous silica and largely crystalline hafnia", "design": {"dopant": "Na", "codopant": "Al", "share": 50}, "added_cations_1e14_per_cm2": {"Al": 3.63, "Na": 3.63}, "method": "Learned potentials made this structure. NEP89 quenched the two films, and PET-MAD relaxed them, and then, with every mass set to 25 u, melted the middle of the stack at 5000 K, held it at 3200 K for 4.5 ps, cooled it to 1400 K in 9 ps and then to 100 K, and relaxed it. r²SCAN at 500 eV (PAW, Γ point, dipole correction) then relaxed it for up to 12 steps, towards 0.12 eV/Å. Atoms tagged 0 stayed where the potentials put them, and those tagged 2 moved as one body. The undoped stacks' and crystalline oxides' values were calculated beforehand in the DFT code, with the same PAW files. A threshold shift is the vacuum step of a blank, which is the same stack with a layer of HfO₂, less this stack's.", "check_against_measurements": "This method missed its check: for six elements, differences between mean shifts were 0.32 V off, where 0.25 was allowed and predicting no change gives 0.44. That supports a large change's direction, and not its size. The other quantities are unchecked. Measured with Al alone, in other stacks: +40 mV for each 10¹⁴/cm² (Suarez-Segovia et al., IEEE Electron Device Letters), and +0.12 V for 0.56 nm of its oxide (Zheng et al., IEEE Transactions on Electron Devices, 2022). No measured shift was compared for Na.", "limits": "There is no silicon channel, gate metal or fixed charge, and the layer was put at the interface by hand. The potentials have no explicit long-range electrostatics. PET-MAD's energies favour large dipoles more than r²SCAN's do, so it probably exaggerates differences between layers. The slab's free faces can set its gap. The melt's height is fixed by an assumed volume for each oxide, which the added thickness mostly repeats.", "note": "This is one small glass. Its step scatters from glass to glass by 0.6 to 1.2 V, depending on the layer, so only the mean of many is a prediction. A state's shares are as the DFT code divides it among the atoms, and another division would give other shares.", "zero_of_the_shifts": "The blank only adds HfO₂ to HfO₂, which should shift nothing, yet its vacuum step lies 0.26 ± 0.05 V from that of the stack with no layer, for an unknown cause. So the zero of these shifts is unsure by about that much, and those from the blank were mostly more negative than the measured ones.", "threshold_shift_of_all_cells_V": {"mean": -0.811, "standard_error": 0.077, "cells": 125, "mean_from_the_stack_with_no_layer": -0.545}, "r2SCAN": {"vacuum_step_hafnia_less_silica_eV": -0.267, "slab_gap_eV": 4.325, "highest_filled_state_shares": {"O": 0.94, "Si": 0.0, "Hf": 0.04, "Na": 0.0, "Al": 0.01}, "lowest_empty_state_shares": {"O": 0.39, "Si": 0.0, "Hf": 0.6, "Na": 0.0, "Al": 0.01}, "threshold_shift_V": -1.423, "largest_force_left_eV_per_angstrom": 0.068, "dopants": {"Al": {"effective_coordination_number": 4.51, "oxygen_bond_angstrom": 1.811, "share_of_its_oxygens_on_Si": 0.28, "share_of_its_oxygens_on_Hf": 0.72}, "Na": {"effective_coordination_number": 4.24, "oxygen_bond_angstrom": 2.462, "share_of_its_oxygens_on_Si": 0.79, "share_of_its_oxygens_on_Hf": 0.21}}, "Si_O_Si_bridges": 44, "oxygens_on_one_Si": 9, "O_O_bonds": 0}, "structure_from_the_learned_potentials": {"cell_angstrom": [10.5, 10.5, 28.0], "elements": "O O O O O O O O O Si O O Si Si O Si Si Si O O O O O O O Si O O O O O Si O O O O O O O O O O Si Si Si O Si O O O Si O O O Si Si O O Si Si Si O Si O Si Si O O Si O Si Si O Hf O O O O O O O Hf Hf O O O Hf Hf O Hf O O O Hf Hf O Hf O O O Hf O O O O O O Hf O O O O Hf O O Hf O Hf Hf O O O O Hf O Hf O O O O O Hf O Hf Hf O Hf Hf O Hf O Hf O O Na O O Al O O Al O O O O Al Na Na Al Na", "tags": "1001000100101011101011011101100011011110001100100000001011101111101100002221211212211121211222111111121212112122211111221221121112222212212221221111111111111111", "positions_angstrom": [[5.069, 0.812, 10.011], [7.977, 2.748, 6.716], [0.426, 9.484, 7.298], [1.324, 7.618, 13.582], [2.584, 2.646, 5.588], [4.185, 0.449, 6.049], [9.515, 9.741, 5.111], [1.697, 5.646, 9.764], [2.039, 4.202, 7.615], [7.746, 1.691, 7.911], [3.27, 0.87, 14.571], [6.371, 1.012, 7.454], [1.952, 0.562, 9.214], [0.568, 9.525, 5.672], [9.653, 5.712, 13.106], [5.219, 4.974, 9.786], [2.618, 5.891, 11.12], [9.56, 9.828, 8.086], [6.861, 1.882, 11.703], [1.297, 8.131, 5.174], [8.808, 6.262, 9.799], [3.045, 9.873, 9.349], [8.597, 4.931, 5.474], [9.168, 8.956, 9.511], [7.706, 2.311, 9.381], [5.336, 2.015, 11.116], [0.085, 3.268, 6.086], [1.82, 7.397, 17.275], [7.058, 5.601, 12.885], [8.351, 9.051, 7.33], [9.152, 0.88, 7.916], [5.559, 10.349, 6.707], [8.271, 3.526, 13.946], [1.518, 5.458, 12.221], [2.138, 6.81, 7.35], [1.915, 1.696, 10.376], [3.774, 9.565, 12.556], [8.489, 3.988, 11.367], [3.972, 5.061, 11.126], [9.245, 4.48, 8.058], [2.243, 1.184, 7.741], [7.773, 6.522, 7.425], [0.432, 6.632, 12.676], [4.273, 8.31, 11.758], [9.147, 3.828, 6.55], [1.614, 5.299, 5.292], [8.425, 4.696, 12.868], [8.038, 7.598, 5.089], [1.598, 0.23, 5.339], [6.657, 4.666, 8.685], [1.607, 3.85, 6.096], [4.051, 5.562, 8.608], [10.165, 6.702, 6.454], [6.602, 9.758, 5.568], [8.178, 2.428, 10.937], [1.216, 6.734, 6.015], [4.5, 2.078, 12.504], [6.094, 6.159, 10.495], [4.654, 9.832, 9.422], [2.69, 1.112, 6.171], [6.63, 6.798, 11.864], [2.999, 7.448, 11.254], [9.073, 7.714, 10.509], [5.151, 8.729, 10.457], [4.25, 2.061, 14.138], [8.066, 5.465, 8.606], [5.183, 3.307, 10.117], [9.566, 1.726, 11.199], [8.619, 6.443, 6.053], [5.19, 9.317, 7.939], [2.451, 5.576, 8.363], [8.099, 9.102, 5.718], [5.407, 3.987, 21.094], [3.938, 7.487, 22.481], [2.642, 2.24, 22.856], [1.412, 5.823, 19.282], [5.084, 9.237, 22.907], [4.234, 3.751, 17.42], [0.798, 9.285, 15.321], [7.937, 3.988, 20.904], [0.96, 0.09, 12.648], [6.524, 5.737, 21.385], [1.273, 2.24, 21.381], [1.169, 0.777, 17.309], [9.222, 2.098, 18.891], [3.792, 6.253, 18.58], [1.274, 9.239, 21.379], [0.354, 2.639, 17.788], [10.335, 2.237, 22.908], [2.549, 0.172, 18.691], [7.246, 3.446, 16.889], [2.643, 9.242, 22.854], [2.641, 5.743, 22.855], [3.937, 0.487, 22.484], [7.943, 3.87, 18.723], [3.717, 5.908, 15.68], [2.953, 4.465, 18.864], [4.183, 0.971, 17.971], [3.63, 8.891, 18.322], [7.023, 0.819, 17.0], [2.283, 9.816, 13.844], [2.687, 7.489, 20.897], [1.404, 9.098, 19.362], [5.082, 5.736, 22.907], [5.347, 7.443, 12.652], [7.892, 5.74, 22.86], [6.582, 2.279, 19.192], [5.52, 2.153, 17.319], [0.157, 3.99, 21.095], [9.066, 7.119, 17.834], [0.158, 7.489, 21.094], [10.336, 9.239, 22.907], [9.188, 7.488, 22.487], [1.76, 4.197, 17.127], [9.791, 2.124, 16.112], [7.884, 2.161, 15.305], [10.419, 7.519, 11.399], [0.202, 6.105, 17.457], [3.936, 3.986, 22.485], [7.938, 0.489, 20.902], [6.861, 9.287, 19.279], [7.894, 2.241, 22.862], [7.939, 7.488, 20.902], [10.053, 0.035, 16.106], [9.735, 4.391, 18.002], [6.525, 2.239, 21.387], [6.121, 7.705, 16.933], [9.19, 9.87, 17.711], [8.486, 0.315, 14.847], [2.687, 0.489, 20.898], [5.409, 0.489, 21.095], [9.19, 0.487, 22.485], [0.159, 0.489, 21.091], [1.273, 5.74, 21.381], [4.122, 7.516, 16.812], [5.084, 2.238, 22.911], [6.525, 9.238, 21.384], [7.944, 0.451, 18.752], [5.411, 7.488, 21.094], [9.187, 3.988, 22.488], [7.893, 9.241, 22.86], [7.317, 7.463, 18.52], [2.685, 3.989, 20.9], [10.335, 5.739, 22.909], [4.559, 5.35, 13.566], [3.547, 3.462, 14.552], [1.768, 2.388, 19.244], [1.513, 7.607, 15.413], [7.815, 7.852, 11.569], [0.384, 6.24, 15.571], [3.223, 4.312, 16.019], [0.478, 10.476, 9.519], [6.881, 5.604, 19.19], [5.646, 1.996, 15.074], [3.21, 8.445, 15.272], [0.505, 0.793, 11.168], [0.259, 3.866, 10.234], [6.696, 9.524, 15.537], [2.476, 7.622, 19.024], [4.594, 2.737, 8.021]]}, "structure_after_r2SCAN": {"cell_angstrom": [10.5, 10.5, 28.0], "elements": "O O O O O O O O O Si O O Si Si O Si Si Si O O O O O O O Si O O O O O Si O O O O O O O O O O Si Si Si O Si O O O Si O O O Si Si O O Si Si Si O Si O Si Si O O Si O Si Si O Hf O O O O O O O Hf Hf O O O Hf Hf O Hf O O O Hf Hf O Hf O O O Hf O O O O O O Hf O O O O Hf O O Hf O Hf Hf O O O O Hf O Hf O O O O O Hf O Hf Hf O Hf Hf O Hf O Hf O O Na O O Al O O Al O O O O Al Na Na Al Na", "tags": "1001000100101011101011011101100011011110001100100000001011101111101100002221211212211121211222111111121212112122211111221221121112222212212221221111111111111111", "positions_angstrom": [[4.936, 0.819, 9.985], [7.977, 2.748, 6.716], [0.426, 9.484, 7.298], [1.137, 7.545, 13.622], [2.584, 2.646, 5.588], [4.185, 0.449, 6.049], [9.515, 9.741, 5.111], [1.683, 5.652, 9.757], [2.039, 4.202, 7.615], [7.746, 1.691, 7.911], [2.742, 1.06, 14.359], [6.371, 1.012, 7.454], [1.883, 0.568, 9.191], [0.568, 9.525, 5.672], [9.568, 5.554, 13.039], [5.131, 4.99, 9.823], [2.551, 5.908, 11.139], [9.56, 9.828, 8.086], [6.659, 1.903, 11.672], [1.297, 8.131, 5.174], [8.758, 6.258, 9.815], [2.947, 9.845, 9.321], [8.597, 4.931, 5.474], [9.117, 8.946, 9.509], [7.612, 2.307, 9.364], [5.144, 2.053, 11.049], [0.085, 3.268, 6.086], [1.247, 7.458, 17.217], [6.955, 5.684, 12.896], [8.351, 9.051, 7.33], [9.152, 0.88, 7.916], [5.559, 10.349, 6.707], [7.943, 3.52, 13.914], [1.432, 5.437, 12.202], [2.138, 6.81, 7.35], [1.765, 1.656, 10.393], [3.612, 9.566, 12.672], [8.287, 3.98, 11.353], [3.917, 5.091, 11.151], [9.245, 4.48, 8.058], [2.243, 1.184, 7.741], [7.773, 6.522, 7.425], [0.298, 6.563, 12.674], [4.145, 8.371, 11.805], [9.147, 3.828, 6.55], [1.614, 5.299, 5.292], [8.234, 4.673, 12.855], [8.038, 7.598, 5.089], [1.598, 0.23, 5.339], [6.657, 4.666, 8.685], [1.607, 3.85, 6.096], [4.051, 5.562, 8.608], [10.165, 6.702, 6.454], [6.602, 9.758, 5.568], [8.009, 2.42, 10.936], [1.216, 6.734, 6.015], [4.229, 2.186, 12.39], [6.028, 6.178, 10.489], [4.558, 9.84, 9.397], [2.69, 1.112, 6.171], [6.524, 6.854, 11.855], [2.898, 7.466, 11.306], [8.99, 7.719, 10.514], [5.016, 8.772, 10.493], [3.793, 2.209, 13.986], [8.066, 5.465, 8.606], [5.065, 3.326, 10.018], [9.404, 1.719, 11.202], [8.619, 6.443, 6.053], [5.19, 9.317, 7.939], [2.451, 5.576, 8.363], [8.099, 9.102, 5.718], [4.732, 4.074, 21.004], [3.262, 7.574, 22.391], [1.966, 2.327, 22.766], [0.766, 5.888, 19.19], [4.409, 9.324, 22.817], [3.611, 3.81, 17.335], [0.318, 9.398, 15.165], [7.261, 4.076, 20.814], [0.683, -0.124, 12.468], [5.848, 5.824, 21.295], [0.598, 2.327, 21.291], [0.571, 0.842, 17.238], [8.594, 2.187, 18.805], [3.17, 6.311, 18.563], [0.599, 9.326, 21.289], [-0.273, 2.714, 17.692], [9.66, 2.324, 22.818], [1.937, 0.241, 18.627], [6.642, 3.503, 16.792], [1.967, 9.329, 22.764], [1.965, 5.83, 22.765], [3.262, 0.574, 22.394], [7.317, 3.95, 18.625], [3.157, 6.021, 15.657], [2.314, 4.53, 18.777], [3.547, 1.046, 17.854], [3.039, 8.96, 18.336], [6.41, 0.874, 16.901], [1.969, 9.834, 13.805], [2.012, 7.576, 20.807], [0.751, 9.179, 19.262], [4.407, 5.823, 22.816], [5.25, 7.5, 12.66], [7.216, 5.827, 22.77], [5.932, 2.361, 19.087], [4.91, 2.219, 17.226], [-0.518, 4.077, 21.005], [8.516, 7.21, 17.892], [-0.517, 7.576, 21.004], [9.66, 9.326, 22.817], [8.513, 7.576, 22.397], [1.149, 4.284, 16.992], [9.213, 2.136, 16.035], [7.323, 2.179, 15.228], [10.311, 7.478, 11.419], [-0.416, 6.178, 17.368], [3.261, 4.073, 22.395], [7.262, 0.576, 20.812], [6.235, 9.384, 19.198], [7.218, 2.328, 22.771], [7.263, 7.575, 20.812], [9.511, 0.064, 16.013], [9.098, 4.462, 17.863], [5.849, 2.326, 21.296], [5.584, 7.762, 16.902], [8.58, 9.944, 17.608], [7.926, 0.339, 14.774], [2.012, 0.576, 20.808], [4.734, 0.576, 21.004], [8.514, 0.574, 22.395], [-0.517, 0.576, 21.0], [0.597, 5.827, 21.291], [3.594, 7.587, 16.849], [4.408, 2.325, 22.821], [5.85, 9.325, 21.294], [7.33, 0.522, 18.65], [4.736, 7.575, 21.003], [8.512, 4.075, 22.398], [7.218, 9.328, 22.769], [6.753, 7.546, 18.517], [2.009, 4.076, 20.81], [9.659, 5.826, 22.819], [4.399, 5.515, 13.74], [3.115, 3.623, 14.42], [1.118, 2.49, 19.156], [1.001, 7.73, 15.415], [7.711, 7.896, 11.536], [-0.32, 6.524, 15.505], [2.656, 4.407, 15.914], [0.379, 10.482, 9.422], [6.252, 5.679, 19.101], [5.132, 2.085, 14.967], [2.749, 8.622, 15.364], [0.312, 0.741, 11.073], [0.275, 3.854, 10.523], [6.163, 9.51, 15.423], [1.84, 7.699, 18.962], [5.255, 3.286, 7.574]]}, "run_times": ["melt and quench of 2 cells with the learned potential PET-MAD, 64 runs (160 atoms): 2,497 to 6,176 s each on 4 vCPUs (AMD EPYC, Intel Xeon).", "r²SCAN relaxation, 125 runs (160 atoms): 102 to 936 s each on 16 vCPUs (AMD EPYC, Intel Xeon).", "HSE06 single point, 4 runs (160 atoms): 386 to 855 s each on 16 vCPUs (AMD EPYC, Intel Xeon)."]}